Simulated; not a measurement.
{"formula": "TlAg3HfS4", "space_group": "P-43m", "property": "orbital make-up of the electronic states", "method": {"name": "r²SCAN+rVV10, with Löwdin's projections of the states", "program": "our DFT code", "known_error": "In our tests on 61 crystals, our DFT code and VASP agreed within 0.05 eV on a centre and 1 point on a share nine times in ten, but another choice of orbitals often changes a share by 10 to 60% of itself, and typically moves a centre by 0.1 eV, or by 0.3 for an early metal's d and 0.7 for a metal's p."}, "notes": ["Our DFT code projects the states on free atoms' orbitals, made orthogonal by Löwdin's method, and our own script averages over energy, so counts and shares are approximate.", "A shell's centre is the mean energy of the middle 80% of its filled states, over all its element's atoms, and its marks are the means around their 10% and 90% points. Its count includes its share of the bonds, so a formally empty shell has one too.", "Energies are from the valence-band top, and states are counted down to −12 eV, or −17 for Tl 6s, Tl 6p, Hf 5d and S 3p. A shell may have gaps between its marks, so its centre is a mean and needn't be a level. Weight in a distant band can pull a mark far out, and the centre too.", "The shares of the highest filled and the lowest empty state are means over any states that are degenerate with them. Those within 0.3 eV can differ, since a flatter band nearby can outweigh that state.", "These states are calculated without spin–orbit coupling, which would split Hf 5d and Tl 6p.", "The remaining notes are on the crystal's structure and ground state.", "r²SCAN+rVV10 puts Cu's and Ag's filled d levels too high, so such a compound's gap is typically 0.6 to 1.1 eV too narrow, and can close.", "With spin–orbit coupling a gap in r²SCAN+rVV10 is usually too narrow, so it needn't be nearer the real one than the gap without."], "caution": "Some of these results are doubtful; see the notes after them.", "values": {"filled_shells": {"Tl 6s": {"electrons_per_atom": 1.9, "centre_eV": -4.08, "lower_mark_eV": -5.7, "upper_mark_eV": -0.9}, "Tl 6p": {"electrons_per_atom": 0.9, "centre_eV": null, "lower_mark_eV": null, "upper_mark_eV": -1.6}, "Ag 4d": {"electrons_per_atom": 9.8, "centre_eV": -3.26, "lower_mark_eV": -4.4, "upper_mark_eV": -1.5}, "Hf 5d": {"electrons_per_atom": 3.0, "centre_eV": null, "lower_mark_eV": null, "upper_mark_eV": -1.1}, "S 3p": {"electrons_per_atom": 4.7, "centre_eV": -2.74, "lower_mark_eV": -4.7, "upper_mark_eV": -0.5}}, "shares_within_0.3_eV_of_the_valence_band_top_percent": {"S 3p": 67, "Ag 4d": 29, "Tl 6p": 1, "the rest": 3}, "shares_within_0.3_eV_of_the_conduction_band_bottom_percent": {"Tl 6p": 27, "Hf 5d": 15, "S 3p": 6, "Ag 4d": 2, "Tl 6s": 2, "the rest": 49}, "shares_of_the_highest_filled_state_percent": {"S 3p": 69, "Ag 4d": 29, "the rest": 2}, "shares_of_the_lowest_empty_state_percent": {"S 3p": 8, "Tl 6s": 6, "Ag 4d": 1, "the rest": 85}}, "structure": {"cell": {"a": 6.215}, "sites": [["Tl", "1a", 0, 0, 0], ["Ag", "3c", 0, 0.5, 0.5], ["Hf", "1b", 0.5, 0.5, 0.5], ["S", "4e", 0.278, 0.278, 0.278]], "relaxed_in": "r²SCAN+rVV10", "starting_structure": "a calculated one from the Open Quantum Materials Database"}, "ground_state": {"method": "r²SCAN+rVV10", "program": "our DFT code", "energy_above_hull_meV_per_atom": 91, "magnetic_order": "none"}, "notes_on_the_results": {"notes": ["Part of Tl 6p lies far down, among the s bands, which pull its lower mark down to −12.6 eV, and can pull its centre too, which comes out at −4.50 eV, so neither is given as a value.", "Part of Hf 5d lies far down, among the s bands, which pull its lower mark down to −9.8 eV, and can pull its centre too, which comes out at −3.24 eV, so neither is given as a value.", "The rest of the states lies in shells that aren't named, such as most elements' outer s, or in no orbital, as between the atoms. At the conduction-band bottom it is so large that the named shells are a poor description. Most metals' empty p shells aren't projected on, so their neighbours' counts and shares take in part of that weight."]}, "run_times": {"this_property": ["Our DFT code, r²SCAN+rVV10 single point with density of states (9 atoms, 4×4×4 k-mesh, 9×9×9 k-mesh for the density of states): 15 s on 16 vCPUs (Intel Xeon)."]}}